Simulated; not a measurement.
{"formula": "SrMgIn2Ga", "space_group": "I-4m2", "property": "electric field gradients and quadrupole couplings", "method": {"name": "r²SCAN", "program": "dft", "known_error": "In our tests on 74 crystals, 83 quadrupole couplings of various elements lay typically 10% from the measured ones, and within 25% four times in five, though small ones can be far off."}, "notes": ["The gradients are for atoms at rest. Vzz is the tensor's principal value of largest size. A coupling is the size of eQVzz/h, for the isotope's tabulated quadrupole moment Q (Stone, IAEA, INDC(NDS)-0833, 2021).", "Spin–orbit coupling is left out, which can move the gradients at and beside In. In our tests it moved some heavy elements' by next to nothing, and Bi's in Bi₂Se₃ by over half."], "caution": "Some of these results are doubtful; see the notes after them.", "values": {"sites": {"Sr": {"Vzz_1e21_V_per_m2": 2.58, "asymmetry": 0.0, "isotope": "87Sr", "quadrupole_coupling_size_MHz": 19.0, "highest_NQR_line_MHz": 3.17}, "Mg": {"Vzz_1e21_V_per_m2": -1.33, "asymmetry": 0.0, "isotope": "25Mg", "quadrupole_coupling_size_MHz": 6.38, "highest_NQR_line_MHz": 1.91}, "In": {"Vzz_1e21_V_per_m2": 4.97, "asymmetry": 0.88, "isotope": "115In", "quadrupole_coupling_size_MHz": 92.8, "highest_NQR_line_MHz": 14.4}, "Ga": {"Vzz_1e21_V_per_m2": -1.82, "asymmetry": 0.0, "Vzz_axis": "along c", "isotope": "69Ga", "quadrupole_coupling_size_MHz": 7.51, "highest_NQR_line_MHz": 3.76}}}, "structure": {"cell": {"a": 4.59, "c": 12.422}, "sites": [["Sr", "2a", 0, 0, 0], ["Mg", "2c", 0, 0.5, 0.25], ["In", "4e", 0, 0, 0.3854], ["Ga", "2d", 0, 0.5, 0.75]], "relaxed_in": "r²SCAN", "starting_structure": "a calculated one from the Alexandria database"}, "ground_state": {"method": "r²SCAN", "program": "dft", "energy_above_hull_meV_per_atom": 49, "magnetic_order": "none"}, "notes_on_the_results": {"notes": ["By Löwdin's projections, Ga's p orbital along the axis of Vzz holds 0.78 electrons, and the two across it 0.79 each on average. These counts move charge from anions to cations, so they compare only between sites with like neighbours, and to about 0.03 electron. In our tests an imbalance of under 0.2 electron followed the gradient poorly.", "At Sr, Mg and In, a coarser mesh of k-points may change the gradient by up to a quarter, or by 0.04 × 10²¹ V/m² where it is small.", "Where the asymmetry is near 1, Vzz's sign and axis say little."]}, "run_times": {"this_property": ["r²SCAN single point with electric field gradients, 2 runs (5 atoms): 23 s (1,600 k-points) and 32 s (3,087 k-points) on 4 vCPUs (AMD EPYC).", "r²SCAN single point (5 atoms, 800 k-points): 17 s on 4 vCPUs (AMD EPYC).", "Together these used 4.8 vCPU-minutes."]}}